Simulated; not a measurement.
{"material": "amorphous Nb₀.₇Y₀.₃O₁.₃₄N₀.₅₇ on Si", "family": "amorphous insulators on silicon, germanium and other cubic channels", "design": {"channel": "Si", "host": "Nb", "guest": "Y", "share": 0.3, "nitrogen": 0.3}, "what": "one cell of amorphous Nb₀.₇Y₀.₃O₁.₃₄N₀.₅₇", "formula": "Nb23Y10N19O44", "method": "Quenched from the melt with the learned potential PET-MAD, which also gave the vibrations, and relaxed with its cell in r²SCAN (our DFT code). The gap with vibrations is from one snapshot, so its difference from the gap at rest is noisy. A gap is at Γ. It passes over one filled level for every 20 anions, and up to as many empty ones that are spread over fewer than ten atoms. The optical permittivity is from r²SCAN in VASP.", "check_against_measurements": {"summary": "This method failed its check, against internal photoemission from one group on 12 channels and photoemission from seven groups on silicon. Between channels, a change in the insulator's conduction edge over the channel's valence edge was 0.68 eV off (root mean square), where 0.5 was allowed and predicting no change gives 0.70. A change of insulator was 0.69 eV off for electrons, against 0.64, and 0.87 for holes, against 0.92. Without silica, both were about twice as far off as predicting no change. Against internal photoemission, the conduction edges of insulators other than silica lay 0.5 eV too low on silicon, on average, and 0.5 eV too high on germanium. Barriers for holes were 0.7 eV too high on average, and Al₂O₃'s and HfO₂'s on silicon 0.9 to 2.3 eV too high. Nine of the alloy channels weren't compared, SiGe among them. The channel's gap, which the barrier for electrons subtracts, is unchecked, as are the density, the permittivity and the bonds.", "properties": {}}, "caveats": ["By our own rule, a cell is partly crystallised if its cations' strongest Bragg peak is over half a perfect crystal's. Glassy ones have 0.15 to 0.4 of it, and some lie between.", "The hybrid's gaps of these glasses can miss those of real films by about 2 eV either way. Silica's is 9.9 eV against a measured 8.9 (Afanas'ev and Stesmans, 2000)."], "quench_ps": 14.7, "partly_crystallised": false, "gap_ev": {"r2scan": 2.764, "hse06": 3.537, "dielectric_dependent_pbe0": 3.838, "dielectric_dependent_pbe0_with_vibrations": 3.703}, "cations": {"Nb": {"anions_around": 5.652, "median_bond_angstrom": 2.002}, "Y": {"anions_around": 6.2, "median_bond_angstrom": 2.305}}, "largest_force_left_ev_angstrom": 0.053, "structure_from_learned_potential": {"lattice_angstrom": [[11.235, 0.0, 0.0], [0.0, 11.235, 0.0], [0.0, 0.0, 11.235]], "sites_fractional": [["O", 0.3982, 0.9452, 0.1048], ["Nb", 0.4446, 0.4519, 0.4481], ["O", 0.2841, 0.0317, 0.6503], ["O", 0.9535, 0.1188, 0.9863], ["Nb", 0.8819, 0.3482, 0.2823], ["Nb", 0.3583, 0.9689, 0.2804], ["N", 0.4658, 0.1064, 0.303], ["N", 0.953, 0.3653, 0.8591], ["O", 0.3501, 0.4919, 0.009], ["O", 0.3031, 0.3514, 0.4732], ["Nb", 0.0914, 0.0501, 0.2884], ["O", 0.2272, 0.076, 0.4032], ["Y", 0.5153, 0.5283, 0.1224], ["O", 0.496, 0.341, 0.8867], ["Y", 0.2586, 0.6703, 0.9933], ["Nb", 0.3313, 0.112, 0.0376], ["Nb", 0.9204, 0.8997, 0.669], ["N", 0.2132, 0.359, 0.8343], ["Nb", 0.596, 0.2685, 0.0132], ["N", 0.6893, 0.7615, 0.8968], ["O", 0.4436, 0.7023, 0.0527], ["Nb", 0.0826, 0.4508, 0.7755], ["O", 0.8894, 0.8751, 0.029], ["O", 0.7326, 0.5586, 0.7038], ["O", 0.8567, 0.0265, 0.5505], ["O", 0.3407, 0.5942, 0.4953], ["N", 0.9306, 0.3677, 0.1095], ["N", 0.0502, 0.8211, 0.6045], ["O", 0.468, 0.9187, 0.8225], ["N", 0.7669, 0.7964, 0.6704], ["Nb", 0.3069, 0.9449, 0.7907], ["N", 0.2393, 0.058, 0.909], ["N", 0.9577, 0.7949, 0.8137], ["O", 0.0379, 0.9502, 0.1639], ["N", 0.197, 0.8246, 0.8624], ["O", 0.6667, 0.4433, 0.0287], ["O", 0.5301, 0.2981, 0.4328], ["O", 0.1832, 0.5787, 0.6602], ["Y", 0.8517, 0.1626, 0.8082], ["Nb", 0.6354, 0.8643, 0.7807], ["Nb", 0.3657, 0.4361, 0.8486], ["Nb", 0.8324, 0.6685, 0.8056], ["N", 0.764, 0.2495, 0.3719], ["O", 0.4104, 0.9466, 0.4622], ["N", 0.4942, 0.8496, 0.287], ["Y", 0.1574, 0.4919, 0.4838], ["O", 0.9866, 0.405, 0.3908], ["Nb", 0.5889, 0.9249, 0.4105], ["Y", 0.8322, 0.0326, 0.1415], ["N", 0.6734, 0.7769, 0.428], ["O", 0.696, 0.1739, 0.1368], ["O", 0.7806, 0.482, 0.2739], ["O", 0.812, 0.5976, 0.478], ["O", 0.262, 0.2558, 0.0632], ["O", 0.2823, 0.7871, 0.6601], ["Y", 0.2114, 0.8973, 0.508], ["Nb", 0.7487, 0.1435, 0.5093], ["O", 0.744, 0.269, 0.925], ["N", 0.8475, 0.6028, 0.9683], ["O", 0.0335, 0.9274, 0.3867], ["Nb", 0.7811, 0.7549, 0.0631], ["O", 0.7249, 0.0052, 0.7923], ["O", 0.2303, 0.8539, 0.3097], ["O", 0.2342, 0.065, 0.1818], ["O", 0.359, 0.6187, 0.8243], ["O", 0.9872, 0.0264, 0.7627], ["Nb", 0.7639, 0.6539, 0.3138], ["Y", 0.0467, 0.9431, 0.9425], ["O", 0.957, 0.5859, 0.7087], ["O", 0.4928, 0.1347, 0.9889], ["O", 0.977, 0.1678, 0.2619], ["N", 0.6777, 0.9011, 0.0898], ["O", 0.1149, 0.5927, 0.8766], ["Y", 0.3898, 0.1567, 0.4923], ["N", 0.5264, 0.3206, 0.1658], ["Nb", 0.0623, 0.7697, 0.2679], ["N", 0.5308, 0.7387, 0.6602], ["Y", 0.8577, 0.4463, 0.5905], ["O", 0.706, 0.0211, 0.3372], ["O", 0.0952, 0.6543, 0.3759], ["O", 0.1269, 0.7181, 0.1293], ["O", 0.5962, 0.0731, 0.537], ["Nb", 0.3863, 0.6404, 0.6568], ["Nb", 0.8356, 0.4258, 0.9836], ["Y", 0.0792, 0.2679, 0.9974], ["Nb", 0.1123, 0.7225, 0.7421], ["N", 0.8842, 0.7361, 0.2328], ["Nb", 0.667, 0.6736, 0.575], ["O", 0.7892, 0.2532, 0.6317], ["O", 0.5813, 0.5378, 0.5078], ["O", 0.4375, 0.5043, 0.2983], ["O", 0.4169, 0.4671, 0.6784], ["Nb", 0.5929, 0.2185, 0.2776], ["O", 0.0461, 0.3926, 0.6172], ["Nb", 0.5322, 0.8281, 0.1246], ["N", 0.6528, 0.6806, 0.1803]]}, "structure_after_r2scan": {"lattice_angstrom": [[11.147, -0.095, -0.129], [-0.095, 11.048, 0.151], [-0.129, 0.151, 11.557]], "sites_fractional": [["O", 0.3911, 0.9414, 0.1083], ["Nb", 0.4488, 0.4538, 0.4456], ["O", 0.2855, 0.0345, 0.6416], ["O", 0.9577, 0.1191, 0.983], ["Nb", 0.8901, 0.346, 0.2812], ["Nb", 0.3578, 0.9687, 0.2785], ["N", 0.4643, 0.1058, 0.3096], ["N", 0.9459, 0.3701, 0.8599], ["O", 0.3464, 0.4926, 0.01], ["O", 0.3076, 0.3489, 0.4766], ["Nb", 0.0904, 0.0471, 0.2847], ["O", 0.225, 0.0764, 0.3977], ["Y", 0.5126, 0.5263, 0.123], ["O", 0.4905, 0.3367, 0.899], ["Y", 0.2571, 0.6715, 0.9889], ["Nb", 0.3315, 0.1075, 0.0345], ["Nb", 0.9201, 0.9072, 0.674], ["N", 0.2067, 0.3573, 0.8345], ["Nb", 0.5982, 0.2656, 0.0264], ["N", 0.6877, 0.7595, 0.8926], ["O", 0.443, 0.7057, 0.0544], ["Nb", 0.0767, 0.4501, 0.7725], ["O", 0.8915, 0.8726, 0.0215], ["O", 0.7323, 0.5595, 0.7058], ["O", 0.8566, 0.0317, 0.5523], ["O", 0.3419, 0.5889, 0.5015], ["N", 0.9304, 0.3678, 0.1076], ["N", 0.048, 0.8319, 0.6074], ["O", 0.4682, 0.9188, 0.8138], ["N", 0.7664, 0.7986, 0.6693], ["Nb", 0.3067, 0.9476, 0.783], ["N", 0.2462, 0.0547, 0.903], ["N", 0.9589, 0.7965, 0.8122], ["O", 0.0406, 0.9479, 0.1607], ["N", 0.1972, 0.8245, 0.8549], ["O", 0.6645, 0.4417, 0.0304], ["O", 0.5338, 0.2978, 0.4317], ["O", 0.1811, 0.5794, 0.6595], ["Y", 0.8477, 0.168, 0.8106], ["Nb", 0.6338, 0.8634, 0.7755], ["Nb", 0.3633, 0.4344, 0.8552], ["Nb", 0.8299, 0.6697, 0.8052], ["N", 0.7711, 0.2586, 0.3827], ["O", 0.4061, 0.9388, 0.4595], ["N", 0.4993, 0.8536, 0.2858], ["Y", 0.1576, 0.4854, 0.487], ["O", 0.0116, 0.3935, 0.3737], ["Nb", 0.5818, 0.926, 0.4164], ["Y", 0.8429, 0.0352, 0.1256], ["N", 0.6738, 0.7774, 0.4251], ["O", 0.7012, 0.1738, 0.1503], ["O", 0.7954, 0.4869, 0.273], ["O", 0.8073, 0.5947, 0.4763], ["O", 0.2656, 0.2545, 0.0554], ["O", 0.2817, 0.7885, 0.6591], ["Y", 0.2093, 0.8954, 0.5044], ["Nb", 0.7437, 0.1464, 0.5141], ["O", 0.7433, 0.2616, 0.9361], ["N", 0.8466, 0.6056, 0.9669], ["O", 0.0327, 0.9213, 0.3801], ["Nb", 0.7784, 0.7526, 0.0582], ["O", 0.727, 0.0056, 0.7882], ["O", 0.2295, 0.8522, 0.3114], ["O", 0.2357, 0.0669, 0.1806], ["O", 0.3604, 0.6212, 0.8252], ["O", 0.9864, 0.0358, 0.7651], ["Nb", 0.7672, 0.6569, 0.3127], ["Y", 0.0503, 0.9425, 0.9368], ["O", 0.9559, 0.5919, 0.7083], ["O", 0.4969, 0.1276, 0.999], ["O", 0.9711, 0.1628, 0.2534], ["N", 0.6776, 0.9032, 0.0818], ["O", 0.1153, 0.5904, 0.8719], ["Y", 0.3889, 0.154, 0.4936], ["N", 0.5288, 0.3173, 0.1721], ["Nb", 0.0673, 0.7643, 0.2627], ["N", 0.5314, 0.7392, 0.6522], ["Y", 0.8448, 0.4464, 0.5964], ["O", 0.6951, 0.0357, 0.3518], ["O", 0.0964, 0.6498, 0.3757], ["O", 0.1323, 0.7124, 0.1301], ["O", 0.5899, 0.0695, 0.5437], ["Nb", 0.3839, 0.637, 0.6606], ["Nb", 0.834, 0.4259, 0.9846], ["Y", 0.08, 0.2758, 0.999], ["Nb", 0.1104, 0.7241, 0.7364], ["N", 0.8867, 0.7402, 0.2305], ["Nb", 0.6695, 0.6802, 0.5706], ["O", 0.7796, 0.2539, 0.6379], ["O", 0.5807, 0.5312, 0.5199], ["O", 0.4429, 0.5107, 0.2993], ["O", 0.4136, 0.4643, 0.6927], ["Nb", 0.5977, 0.2151, 0.2859], ["O", 0.0352, 0.3941, 0.6171], ["Nb", 0.5333, 0.8306, 0.1278], ["N", 0.6548, 0.6796, 0.1783]]}, "run_times": ["r²SCAN and HSE06 on the channel's crystal in our DFT code (8 atoms): 26 s on 16 vCPUs (Intel Xeon).", "melt, quench and vibrations of the glass with PET-MAD, 6 runs (96 atoms): 1,464 to 1,773 s each on 4 vCPUs (AMD EPYC, Intel Xeon).", "r²SCAN relaxation of the glass in our DFT code, 6 runs (96 atoms): 224 to 1,170 s each on 16 vCPUs (AMD EPYC, Intel Xeon).", "levels of the glass in our DFT code, once with HSE06 and twice with dielectric-dependent PBE0, 6 runs (96 atoms): 189 to 603 s each on 16 vCPUs (AMD EPYC, Intel Xeon).", "melt and quench of the insulator on the channel with PET-MAD, 10 runs (218 atoms): 532 to 1,165 s each on 16 vCPUs (AMD EPYC, Intel Xeon).", "r²SCAN relaxation of the stack in our DFT code, 10 runs (218 atoms): 126 to 429 s each on 16 vCPUs (AMD EPYC, Intel Xeon)."]}